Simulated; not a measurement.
{"material": "amorphous SiO₂/largely crystalline HfO₂ with an oxide layer of Ra, at 3.6×10¹⁴ cations/cm²", "family": "thinner and thicker dipole layers between amorphous silica and largely crystalline hafnia", "design": {"dopant": "Ra", "codopant": null, "share": 50, "cations": 4}, "added_cations_1e14_per_cm2": {"Ra": 3.63}, "method": "Learned potentials made this structure. NEP89 quenched the two films, and PET-MAD relaxed them, and then, with every mass set to 25 u, melted the middle of the stack at 5000 K, held it at 3200 K for 4.5 ps, cooled it to 1400 K in 9 ps and then to 100 K, and relaxed it. r²SCAN at 500 eV (PAW, Γ point, dipole correction) then relaxed it for up to 12 steps, towards 0.12 eV/Å. Atoms tagged 0 stayed where the potentials put them, and those tagged 2 moved as one body. The undoped stacks' and crystalline oxides' values were calculated beforehand in the DFT code, with the same PAW files. A threshold shift is the vacuum step of a blank, which is the same stack with a layer of HfO₂, less this stack's. The blank's layer has as many cations as this one. What HSE06 adds to the blank is taken from a blank with eight. No cell was tested for whether bonds still join the silica to the hafnia.", "check_against_measurements": "At this dose the method failed its check. With La, Al and Y, mean shifts from the blank were 0.165 V off, where predicting no shift gives 0.166, though the three came out in the measured order. From the stack with no layer, which wasn't the check's zero, they were 0.05 V off. The measured values were interpolated or scaled from other doses, and the other elements and quantities are unchecked at this one. No measured shift was compared for Ra.", "limits": "There is no silicon channel, gate metal or fixed charge, and the layer was put at the interface by hand. The potentials have no explicit long-range electrostatics. PET-MAD's energies favour large dipoles more than r²SCAN's do, so it probably exaggerates differences between layers. The slab's free faces can set its gap. The melt's height is fixed by an assumed volume for each oxide, which the added thickness mostly repeats.", "note": "This is one small glass. Its step scatters from glass to glass by 0.6 to 1.2 V, depending on the layer, so only the mean of many is a prediction. A state's shares are as the DFT code divides it among the atoms, and another division would give other shares.", "zero_of_the_shifts": "The blank only adds HfO₂ to HfO₂, which should shift nothing, yet its vacuum step lies 0.21 ± 0.05 V from that of the stack with no layer, for an unknown cause. So the zero of these shifts is unsure by about that much, and those from the blank were mostly more negative than the measured ones.", "threshold_shift_of_all_cells_V": {"mean": -0.875, "standard_error": 0.082, "cells": 128, "mean_from_the_stack_with_no_layer": -0.662}, "r2SCAN": {"vacuum_step_hafnia_less_silica_eV": -0.167, "slab_gap_eV": 3.863, "highest_filled_state_shares": {"Si": 0.01, "O": 0.92, "Hf": 0.03, "Ra": 0.04}, "lowest_empty_state_shares": {"Si": 0.21, "O": 0.69, "Hf": 0.02, "Ra": 0.08}, "threshold_shift_V": -1.171, "largest_force_left_eV_per_angstrom": 0.111, "dopants": {"Ra": {"effective_coordination_number": 5.77, "oxygen_bond_angstrom": 2.808, "share_of_its_oxygens_on_Si": 0.58, "share_of_its_oxygens_on_Hf": 0.53}}, "Si_O_Si_bridges": 45, "oxygens_on_one_Si": 6, "O_O_bonds": 0}, "structure_from_the_learned_potentials": {"cell_angstrom": [10.5, 10.5, 28.0], "elements": "Si O O O O Si Si O O O Si O Si O O Si Si O Si Si O O O O O O O Si O O Si O O O O O O O Si O Si Si O O Si O Si O O O O Si O O O O Si O O O Si O O Si O O Si O O Si Si Si O O O O Hf O O Hf Hf O O O O O Hf O O O O O Hf O O O Hf O O O O O O Hf O O Hf Hf Hf O O O O O Hf O O Hf Hf Hf O O Hf O O Hf O O O O Hf Hf O O Hf O Hf O Hf Hf O Hf Hf O Ra O O O Ra Ra Ra O", "tags": "11111010010010001101010101001101001111001001101010010010000111100101101111211121121112111212112221221111212212122111111222222121212211222212222211111111", "positions_angstrom": [[8.918, 4.43, 11.574], [5.734, 7.1, 11.453], [3.201, 8.298, 11.715], [8.056, 1.007, 12.934], [7.528, 4.423, 15.428], [1.683, 9.349, 5.805], [9.114, 6.83, 9.524], [3.358, 4.165, 8.401], [4.925, 0.256, 5.563], [8.121, 7.95, 10.236], [9.61, 0.079, 5.99], [5.833, 0.377, 8.03], [4.192, 1.799, 11.323], [0.012, 7.313, 8.682], [5.95, 8.423, 5.234], [5.747, 9.278, 8.3], [8.508, 1.979, 9.862], [4.102, 3.158, 12.262], [7.364, 8.308, 6.078], [7.09, 0.559, 11.77], [2.105, 6.207, 7.649], [1.94, 4.365, 12.773], [8.967, 1.576, 5.812], [1.717, 2.246, 11.214], [4.511, 8.769, 7.354], [5.582, 8.94, 9.822], [7.072, 8.589, 7.661], [4.584, 9.181, 5.76], [9.987, 1.469, 10.303], [3.498, 0.464, 11.948], [1.116, 0.447, 8.11], [8.342, 4.632, 13.056], [8.209, 4.13, 6.502], [3.106, 8.949, 5.082], [10.217, 4.104, 15.242], [3.706, 4.186, 14.781], [7.626, 0.692, 10.254], [6.807, 9.437, 11.983], [8.014, 2.541, 6.734], [8.266, 6.064, 8.402], [6.645, 8.292, 10.85], [0.682, 6.831, 7.277], [0.907, 7.991, 6.199], [1.06, 10.292, 12.072], [4.088, 6.944, 11.408], [1.533, 2.036, 8.095], [0.878, 0.874, 10.845], [8.243, 2.182, 8.306], [1.604, 4.811, 10.089], [2.145, 10.183, 7.117], [6.48, 2.259, 6.326], [2.643, 9.682, 12.472], [10.131, 0.107, 7.547], [10.202, 5.732, 6.621], [5.733, 1.439, 11.704], [7.892, 6.78, 5.908], [8.597, 5.654, 6.852], [3.987, 2.076, 7.136], [8.492, 9.428, 5.67], [9.312, 5.812, 10.778], [1.324, 3.845, 11.37], [3.63, 6.411, 9.922], [8.098, 3.374, 10.629], [5.31, 1.259, 6.767], [0.48, 10.253, 5.111], [3.806, 2.018, 9.749], [3.064, 2.584, 8.334], [1.422, 10.471, 9.614], [3.914, 5.867, 12.616], [2.675, 5.5, 8.968], [3.525, 4.378, 13.216], [8.893, 4.947, 14.662], [2.064, 8.334, 17.186], [5.44, 3.097, 17.098], [1.917, 9.41, 21.104], [0.163, 2.818, 18.958], [6.922, 9.705, 17.343], [5.23, 0.443, 17.256], [8.916, 9.41, 21.102], [3.65, 9.535, 17.736], [1.925, 6.873, 18.746], [3.667, 9.084, 22.917], [2.602, 9.46, 14.021], [5.246, 8.396, 17.228], [0.265, 0.314, 19.234], [1.913, 1.437, 20.902], [0.093, 4.19, 17.422], [0.248, 5.515, 19.224], [3.615, 5.529, 19.126], [5.416, 4.158, 21.102], [7.149, 2.846, 18.993], [8.917, 4.162, 21.106], [5.425, 6.943, 18.715], [7.05, 0.324, 19.202], [3.666, 1.391, 22.857], [0.165, 6.643, 22.867], [3.668, 0.023, 21.386], [8.888, 2.929, 17.225], [7.166, 6.642, 22.862], [1.917, 4.162, 21.101], [3.647, 8.06, 19.141], [8.914, 0.034, 17.469], [8.954, 5.525, 17.348], [5.416, 1.772, 18.799], [0.169, 3.832, 22.916], [5.395, 5.573, 17.272], [5.416, 7.938, 22.492], [0.165, 0.025, 21.387], [7.173, 4.303, 17.487], [7.165, 3.832, 22.918], [1.912, 5.6, 17.137], [0.165, 9.086, 22.916], [8.914, 1.438, 20.906], [3.652, 2.893, 18.901], [3.68, 4.292, 17.389], [7.143, 9.956, 15.452], [1.888, 3.071, 17.053], [8.884, 1.608, 18.781], [8.921, 6.784, 18.858], [8.916, 7.938, 22.493], [8.917, 6.689, 20.908], [3.668, 6.642, 22.864], [5.416, 2.686, 22.492], [5.414, 1.437, 20.906], [0.166, 1.392, 22.859], [1.905, 1.76, 18.793], [7.164, 9.083, 22.917], [2.003, 0.404, 17.237], [5.414, 6.685, 20.909], [7.38, 8.006, 18.456], [8.916, 2.687, 22.492], [1.915, 7.939, 22.496], [10.31, 3.687, 11.796], [7.129, 5.565, 19.243], [0.167, 5.277, 21.393], [5.417, 9.408, 21.1], [3.667, 5.276, 21.391], [7.167, 1.391, 22.863], [0.312, 9.665, 17.433], [7.167, 5.274, 21.391], [1.915, 6.689, 20.912], [1.916, 2.687, 22.488], [7.168, 0.025, 21.389], [3.666, 3.833, 22.916], [8.767, 8.904, 13.914], [10.499, 7.994, 18.543], [3.637, 0.334, 19.292], [0.118, 9.636, 15.485], [1.575, 7.078, 14.848], [6.324, 2.014, 14.727], [1.146, 1.597, 14.782], [9.365, 6.489, 14.633]]}, "structure_after_r2SCAN": {"cell_angstrom": [10.5, 10.5, 28.0], "elements": "Si O O O O Si Si O O O Si O Si O O Si Si O Si Si O O O O O O O Si O O Si O O O O O O O Si O Si Si O O Si O Si O O O O Si O O O O Si O O O Si O O Si O O Si O O Si Si Si O O O O Hf O O Hf Hf O O O O O Hf O O O O O Hf O O O Hf O O O O O O Hf O O Hf Hf Hf O O O O O Hf O O Hf Hf Hf O O Hf O O Hf O O O O Hf Hf O O Hf O Hf O Hf Hf O Hf Hf O Ra O O O Ra Ra Ra O", "tags": "11111010010010001101010101001101001111001001101010010010000111100101101111211121121112111212112221221111212212122111111222222121212211222212222211111111", "positions_angstrom": [[8.864, 4.413, 11.528], [5.69, 7.117, 11.46], [3.159, 8.34, 11.725], [8.014, 1.072, 12.878], [7.356, 4.598, 15.323], [1.683, 9.349, 5.805], [9.096, 6.84, 9.532], [3.358, 4.165, 8.401], [4.925, 0.256, 5.563], [8.084, 7.949, 10.246], [9.61, 0.079, 5.99], [5.833, 0.377, 8.03], [4.178, 1.847, 11.291], [0.012, 7.313, 8.682], [5.95, 8.423, 5.234], [5.747, 9.278, 8.3], [8.484, 1.96, 9.863], [4.031, 3.224, 12.187], [7.364, 8.308, 6.078], [7.039, 0.602, 11.744], [2.105, 6.207, 7.649], [1.847, 4.381, 12.731], [8.967, 1.576, 5.812], [1.701, 2.259, 11.147], [4.511, 8.769, 7.354], [5.55, 8.917, 9.802], [7.072, 8.589, 7.661], [4.584, 9.181, 5.76], [9.96, 1.431, 10.292], [3.505, 0.497, 11.873], [1.116, 0.447, 8.11], [8.25, 4.585, 12.984], [8.209, 4.13, 6.502], [3.106, 8.949, 5.082], [10.054, 4.217, 15.173], [3.615, 4.177, 14.711], [7.583, 0.679, 10.224], [6.716, 9.487, 11.953], [8.014, 2.541, 6.734], [8.266, 6.064, 8.402], [6.604, 8.307, 10.859], [0.682, 6.831, 7.277], [0.907, 7.991, 6.199], [1.072, 10.324, 12.076], [4.044, 6.989, 11.413], [1.533, 2.036, 8.095], [0.867, 0.872, 10.837], [8.243, 2.182, 8.306], [1.573, 4.817, 10.048], [2.145, 10.183, 7.117], [6.48, 2.259, 6.326], [2.662, 9.755, 12.484], [10.131, 0.107, 7.547], [10.202, 5.732, 6.621], [5.721, 1.537, 11.669], [7.892, 6.78, 5.908], [8.597, 5.654, 6.852], [3.987, 2.076, 7.136], [8.492, 9.428, 5.67], [9.298, 5.802, 10.755], [1.27, 3.843, 11.32], [3.606, 6.434, 9.92], [8.046, 3.371, 10.57], [5.31, 1.259, 6.767], [0.48, 10.253, 5.111], [3.812, 2.023, 9.714], [3.064, 2.584, 8.334], [1.413, 10.463, 9.606], [3.815, 5.908, 12.6], [2.675, 5.5, 8.968], [3.429, 4.414, 13.16], [8.746, 5.039, 14.561], [1.868, 8.496, 17.106], [5.25, 3.282, 17.011], [1.708, 9.618, 20.988], [-0.045, 2.998, 18.837], [6.7, 9.888, 17.245], [5.017, 0.631, 17.155], [8.707, 9.618, 20.987], [3.446, 9.709, 17.638], [1.722, 7.049, 18.622], [3.458, 9.292, 22.801], [2.674, 9.612, 14.038], [5.042, 8.574, 17.132], [0.069, 0.507, 19.128], [1.704, 1.645, 20.787], [-0.099, 4.356, 17.302], [0.046, 5.697, 19.112], [3.421, 5.718, 19.014], [5.207, 4.366, 20.987], [6.949, 3.035, 18.897], [8.708, 4.37, 20.99], [5.224, 7.121, 18.593], [6.84, 0.516, 19.095], [3.457, 1.599, 22.741], [-0.044, 6.851, 22.751], [3.459, 0.231, 21.27], [8.663, 3.102, 17.128], [6.958, 6.85, 22.746], [1.708, 4.37, 20.985], [3.451, 8.245, 19.045], [8.719, 0.191, 17.382], [8.766, 5.709, 17.227], [5.213, 1.963, 18.688], [-0.04, 4.04, 22.8], [5.181, 5.768, 17.142], [5.207, 8.145, 22.377], [-0.044, 0.233, 21.271], [6.98, 4.478, 17.376], [6.956, 4.04, 22.802], [1.722, 5.77, 17.02], [-0.044, 9.293, 22.8], [8.705, 1.646, 20.79], [3.454, 3.081, 18.812], [3.49, 4.45, 17.298], [6.898, 10.154, 15.376], [1.701, 3.239, 16.964], [8.683, 1.78, 18.665], [8.723, 6.959, 18.741], [8.707, 8.146, 22.377], [8.708, 6.897, 20.793], [3.459, 6.85, 22.749], [5.207, 2.894, 22.376], [5.205, 1.645, 20.79], [-0.043, 1.6, 22.743], [1.705, 1.94, 18.676], [6.956, 9.291, 22.801], [1.8, 0.58, 17.131], [5.205, 6.893, 20.793], [7.188, 8.168, 18.307], [8.707, 2.894, 22.376], [1.706, 8.147, 22.38], [10.254, 3.657, 11.706], [6.924, 5.749, 19.123], [-0.042, 5.485, 21.278], [5.208, 9.616, 20.985], [3.458, 5.483, 21.275], [6.958, 1.599, 22.747], [0.127, 9.83, 17.328], [6.958, 5.482, 21.275], [1.706, 6.897, 20.796], [1.708, 2.895, 22.373], [6.959, 0.233, 21.273], [3.457, 4.041, 22.8], [8.568, 9.004, 13.92], [10.292, 8.163, 18.435], [3.427, 0.526, 19.184], [-0.015, 9.755, 15.402], [1.415, 7.208, 14.747], [6.154, 2.171, 14.635], [1.058, 1.716, 14.689], [9.231, 6.559, 14.422]]}, "run_times": ["melt and quench of 2 cells with the learned potential PET-MAD, 64 runs (152 atoms): 1,861 to 4,522 s each on 4 vCPUs (AMD EPYC, Intel Xeon).", "r²SCAN relaxation, 128 runs (152 atoms): 225 to 1,373 s each on 16 vCPUs (AMD EPYC, Intel Xeon).", "HSE06 single point, 4 runs (152 atoms): 377 to 443 s each on 16 vCPUs (AMD EPYC)."]}